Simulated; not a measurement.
{"formula": "Pu2ZnSi3", "space_group": "Fmmm", "property": "plasma frequency and Fermi velocity", "method": {"name": "r²SCAN", "program": "The DFT code and BoltzTraP2 26.3.1", "known_error": "In our tests on 28 metals, its plasma frequencies missed the measured ones by 13% in the median and were mostly too high, most of all in the magnets Fe and FeSn, at 1.7 and 2.6 times the measured."}, "notes": ["BoltzTraP2 interpolated the bands from 5154 irreducible k-points. The sums over the Fermi surface are at 300 K, without spin–orbit coupling, averaged over magnetic domains. The plasma frequency is Drude's, unscreened. All electrons are taken to have one mean free path λ, which isn't calculated. Correlations that make electrons heavier are left out.", "In reality an actinide's 5f bands are much changed by spin–orbit coupling and by correlation, which are left out, so these figures are only a rough guide wherever those bands reach the Fermi level.", "These are the figures of the magnetic order that is given, and can change much with that order.", "The remaining notes are on the crystal's structure and ground state.", "A partly filled 5f shell has several states in r²SCAN, and a calculation can end in one that is up to 0.1 eV per atom above the lowest, with another gap and another ranking of the magnetic orders. In our tests, r²SCAN's volumes for metals with moments on plutonium ran from 6% too small to 10% too large.", "The ground state's moments on plutonium are the spins alone, without the orbital moments that spin–orbit coupling brings. The real moments on plutonium, and their order, may be quite different, and in many such metals they vanish.", "DFT can miss strong correlation in the 5f bands of plutonium, so the real states at the Fermi level may be quite different.", "r²SCAN can give a metal moments that are too large, or that the real one lacks, and can choose the wrong order."], "structure": {"cell": {"a": 8.244, "b": 8.117, "c": 14.048}, "sites": [["Pu", "8f", 0.25, 0.25, 0.25], ["Pu", "8g", 0.2439, 0, 0], ["Zn", "8i", 0, 0, 0.3339], ["Si", "8i", 0, 0, 0.1663], ["Si", "16m", 0, 0.2506, 0.0831]], "relaxed_in": "r²SCAN", "starting_structure": "a calculated one from the Alexandria database"}, "values": {"plasma_frequency_eV": 1.53, "rms_fermi_velocity_1e5_m_per_s": 1.49, "resistivity_times_mean_free_path_1e-16_ohm_m2": 35.7, "lowest_plasma_frequency_eV": 1.3, "highest_plasma_frequency_eV": 1.78, "resistivity_times_mean_free_path_along_best_axis_1e-16_ohm_m2": 27.7, "resistivity_times_mean_free_path_along_worst_axis_1e-16_ohm_m2": 45.0}, "ground_state": {"method": "r²SCAN", "program": "dft", "energy_above_hull_meV_per_atom": 0, "magnetic_order": "antiferromagnetic"}, "notes_on_the_results": {"notes": ["The plasma frequency is 1.78 eV along b, 1.46 along c and 1.30 along a, with a root mean square of 1.53. On their own k-mesh, these sums have 0.79 states per eV and atom at the Fermi level.", "The resistivity times λ is 27.7 × 10⁻¹⁶ Ω m² along b, 39.0 along c and 45.0 along a, with a harmonic mean of 35.7."]}, "run_times": {"this_property": ["r²SCAN single point with band energies, with its SCF unconverged, 27 runs (24 atoms, 216 k-points, spin-polarised): from 5.8 min to 21 min (both of those: bands at 368 k-points) on 16 vCPUs, summing to 4.7 h.", "r²SCAN single point with band energies, 6 runs (24 atoms, 216 k-points, spin-polarised): from 8.8 min (bands at 86 k-points) to 17 min (bands at 368 k-points) on 32 vCPUs (Intel Xeon), summing to 68 min.", "r²SCAN single point with band energies, 21 runs (24 atoms, 216 k-points, spin-polarised): from 13 min (bands at 242 k-points) to 40 min (bands at 369 k-points) on 16 vCPUs (AMD EPYC), summing to 10 h.", "BoltzTraP2, band interpolation and Boltzmann transport, 4 runs (24 atoms, 30 bands): from 3 s (86 irreducible k-points) to 31 s (1,842 irreducible k-points) on 4 vCPUs, summing to 47 s.", "BoltzTraP2, band interpolation and Boltzmann transport (24 atoms, 30 bands, 5,154 irreducible k-points): 81 s on 32 vCPUs (AMD EPYC).", "Together these used 278 vCPU-hours."]}}